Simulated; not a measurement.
{"formula": "YbTl", "space_group": "Pm-3m", "property": "optical response and colour of a metal", "method": {"name": "r²SCAN", "program": "dft", "known_error": "In our tests on 21 metals, its reflectance near 633 nm missed the measured one by 4 percentage points in the median, but by 19 to 28 in copper, TiN and AuAl₂, and in an earlier test by 38 in VN."}, "notes": ["The spectrum is that of independent particles, without local fields or spin–orbit coupling. The free electrons' damping isn't calculated, but taken as 0.1 eV. The transitions between bands are smeared by 0.1 eV, and their lifetimes, which would smooth peaks and dips, are left out.", "A reflectance is a flat surface's at normal incidence, and the colour is that of its mirror reflection in daylight. They and ε are means over polarisations. The film is free-standing and has that mean ε, and the sunlight is AM1.5G. The sphere is far smaller than the wavelength, and a value for a range is a mean over photon energy. The dip is the lowest clear local minimum from 390 to 750 nm, and its place is only rough.", "Correlation, which makes the electrons of a narrow f band heavier, is left out, so the real plasma energies are probably lower. r²SCAN misplaces the f levels of Yb, so the transitions from or to them are unreliable.", "The lowest plasmon is taken as the first energy at which ε₁ rises through zero with an ε₂ under 2, or under 5 if that zero is sharp. The strongest peak of energy loss can lie far higher. Over 8 eV ε₁ often grazes zero, so the plasmon can be many eV wide, and another zero could have counted. Its energy hasn't been tested against measurement.", "The remaining notes are on the crystal's structure and ground state.", "r²SCAN binds trivalent Yb too weakly, by about 0.6 eV for each Yb atom beyond its usual error, and divalent YbCl₂ by 0.4, in our tests against measurement. It also puts Yb's filled 4f levels too high, which narrows the gap of a compound of divalent Yb or closes it."], "caution": "The crystal's structure or ground state is in some doubt; see the notes after the results.", "values": {"unscreened_plasma_energy_of_free_electrons_eV": 5.09, "lowest_plasmon_eV": 11.1, "interband_onset_eV": null, "reflectance_percent": {"450 nm": 64, "550 nm": 60, "633 nm": 62, "650 nm": 62}, "permittivity_at_633_nm": {"ε1": -7.7, "ε2": 19}, "dip_in_reflectance": {"wavelength_nm": 530, "reflectance_percent": 59}, "interband_ε2": {"0.5 eV": 58, "0.75 eV": 59, "1 eV": 41, "1.25 eV": 21, "1.5 eV": 17, "2 eV": 18, "3 eV": 9.6, "5 eV": 3.4}, "plasmonic_quality_−ε1/ε2_at_633_nm": 0.42, "colour_CIELAB": {"L*": 82, "a*": 3, "b*": -3, "C*": 4}, "sunlight_absorbed_by_an_opaque_piece_percent": 33, "daylight_through_a_10_nm_film_percent": 25, "absorption_of_a_small_sphere_in_water_um2_per_um3": {"400 to 700 nm": 17, "700 to 1350 nm": 5.4}, "mean_interband_ε2_from_800_to_2500_nm": 42}, "structure": {"cell": {"a": 3.8}, "sites": [["Yb", "1a", 0, 0, 0], ["Tl", "1b", 0.5, 0.5, 0.5]], "relaxed_in": "r²SCAN", "starting_structure": "a measured one from the Crystallography Open Database"}, "ground_state": {"method": "r²SCAN", "program": "dft", "energy_above_hull_meV_per_atom": 0, "magnetic_order": "none"}, "notes_on_the_results": {"notes": ["With the transitions between bands, the lowest plasmon lies at 11.10 eV, where the mean ε₁ rises through zero and ε₂, with the free electrons' part, is 0.55.", "Up to 8 eV, the mean ε₂ of the transitions between bands has local peaks of 86 at 0.6 eV and 5.2 at 5.9 eV. It is already over 1 at 0.3 eV, the lowest energy that is looked at, so no onset is given. A clear window, in which it stays under 1 just above the plasmon, is looked for only where the plasmon lies under 5 eV.", "The absorption of a small sphere of it in water has no strong, clear peak between 0.5 and 5 eV, but rises to 130 μm² per μm³ by 5 eV. The sphere's plasmon needs ε₁ near −3.5 and a small ε₂.", "The remaining notes are on the crystal's structure and ground state.", "Spin–orbit coupling takes the ground state's density of states at the Fermi level from 0.71 to 1.44 per eV per atom. So large a change may come from a sharp peak, and is then unreliable."]}, "run_times": {"this_property": ["r²SCAN single point with independent-particle optics (2 atoms, 1,024 k-points, 21 empty bands): 22 s on 4 vCPUs (AMD EPYC)."]}}